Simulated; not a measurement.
{"formula": "RaBe3O4", "space_group": "P-62c", "property": "spin–orbit splittings at the band edges", "method": {"name": "r²SCAN with spin–orbit coupling", "program": "dft", "known_error": "In our tests on 11 semiconductors with no atom heavier than tellurium, r²SCAN's split-off energies were typically 5% under the measured ones (in Carrier and Wei, arXiv:cond-mat/0403409), while its gaps are usually too narrow, and its spin splittings have had only one test against measurement (Sakano et al., arXiv:1205.3005)."}, "notes": ["The bands, and so the gap, were made self-consistent with spin–orbit coupling, with no atom moved.", "The remaining notes are on the crystal's structure and ground state.", "Nearly all the compounds of Ra from which the hull is built are copies of like elements' compounds, so a missing competing phase is likelier than usual.", "The gap in r²SCAN is typically 20 to 30% too narrow, by our tests.", "With spin–orbit coupling a gap in r²SCAN is usually too narrow, so it needn't be nearer the real one than the gap without."], "structure": {"cell": {"a": 4.69, "c": 9.409}, "sites": [["Ra", "2c", "1/3", "2/3", 0.25], ["Be", "2a", 0, 0, 0], ["Be", "4f", "1/3", "2/3", 0.5704], ["O", "2d", "2/3", "1/3", 0.25], ["O", "6g", 0.332, 0, 0]], "relaxed_in": "r²SCAN", "starting_structure": "a guess, made by putting other elements into another crystal's structure, with its cell estimated from like compounds, by learned potentials and a fit to DFT's volumes"}, "values": {"r²SCAN_gap_without_the_coupling_eV": 4.22, "r²SCAN_gap_with_the_coupling_eV": 4.09, "valence_top_at": "K", "conduction_bottom_at": "Γ", "valence_spin_splitting_meV": 0, "conduction_spin_splitting_meV": 0, "conduction_spin_splitting_coefficient_α_eV_Å": "under 0.05"}, "ground_state": {"method": "r²SCAN", "program": "dft", "energy_above_hull_meV_per_atom": 10, "magnetic_order": "none"}, "notes_on_the_results": {"notes": ["Without the coupling, neither edge is a threefold level that lies clear of the other bands, so no split-off energy is given.", "Spins at the valence edge: the band's two branches lie within 1 meV of each other. The edge is a valley away from the k-points at which time reversal makes them meet, so it has no linear coefficient.", "Spins at the conduction edge: the band's two branches lie within 1 meV of each other. Near Γ they have no splitting that is linear in k, or one with a coefficient under 0.05 eV Å."]}, "run_times": {"this_property": ["r²SCAN+SOC single point with band energies (16 atoms, 75 k-points, with a search for the band edges over many further k-points): 1.7 min on 16 vCPUs (Intel Xeon)."]}}